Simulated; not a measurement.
{"formula": "MgTaRhIr", "space_group": "F-43m", "property": "orbital make-up of the electronic states", "method": {"name": "r²SCAN, with Löwdin's projections of the states", "program": "our DFT code", "known_error": "In our tests on 61 crystals, our DFT code and VASP agreed within 0.05 eV on a centre and 1 point on a share nine times in ten, but another choice of orbitals often changes a share by 10 to 60% of itself, and typically moves a centre by 0.1 eV, or by 0.3 for an early metal's d and 0.7 for a metal's p."}, "notes": ["Our DFT code projects the states on free atoms' orbitals, made orthogonal by Löwdin's method, and our own script averages over energy, so counts and shares are approximate.", "A shell's centre is the mean energy of the middle 80% of its filled states, over all its element's atoms, and its marks are the means around their 10% and 90% points. Its count includes its share of the bonds, so a formally empty shell has one too.", "Energies are from the Fermi level, and states are counted down to −12 eV, or −17 for Ta 5d. A shell may have gaps between its marks, so its centre is a mean and needn't be a level. Weight in a distant band can pull a mark far out, and the centre too.", "Densities of states are of both spins, and are converged to about 5%, except beside narrow peaks and in dips. Those at the Fermi level are averaged over about 0.1 eV, so beside a steep edge they take in its tail.", "The rest of the states lies in shells that aren't named, such as most elements' outer s, or in no orbital, as between the atoms. Most metals' empty p shells aren't projected on, so their neighbours' counts and shares take in part of that weight.", "These states are calculated without spin–orbit coupling, which would split Ir 5d and Ta 5d."], "values": {"filled_shells": {"Ta 5d": {"electrons_per_atom": 3.9, "centre_eV": -3.86, "lower_mark_eV": -5.8, "upper_mark_eV": -1.2}, "Rh 4d": {"electrons_per_atom": 8.5, "centre_eV": -3.41, "lower_mark_eV": -5.3, "upper_mark_eV": -1.6}, "Ir 5d": {"electrons_per_atom": 8.1, "centre_eV": -3.78, "lower_mark_eV": -5.4, "upper_mark_eV": -2.0}}, "states_at_the_fermi_level_per_eV_per_atom": 0.72, "mean_states_per_eV_per_atom_in_ranges_from_the_fermi_level": {"−1.5 to 0 eV": 0.3, "−0.3 to 0 eV": 0.71, "0 to 0.3 eV": 0.64, "0 to 1.5 eV": 0.73}, "shares_at_the_fermi_level_percent": {"Rh 4d": 37, "Ta 5d": 26, "Ir 5d": 21, "the rest": 16}, "states_at_the_fermi_level_per_eV_per_atom_of_its_element": {"Ta 5d": 0.74, "Rh 4d": 1.08, "Ir 5d": 0.6}}, "structure": {"cell": {"a": 6.263}, "sites": [["Mg", "4a", 0, 0, 0], ["Ta", "4b", 0.5, 0.5, 0.5], ["Rh", "4c", 0.25, 0.25, 0.25], ["Ir", "4d", 0.75, 0.75, 0.75]], "relaxed_in": "r²SCAN", "starting_structure": "a calculated one from the Alexandria database"}, "ground_state": {"method": "r²SCAN", "program": "our DFT code", "energy_above_hull_meV_per_atom": 26, "magnetic_order": "none"}, "notes_on_the_results": {"notes": ["Within 1.5 eV of the Fermi level the density of states, per eV and atom and averaged over about 0.1 eV, is highest (0.98) at +0.60 eV. Within 1.5 eV of the Fermi level it is lowest (0.038) at −0.65 eV."]}, "run_times": {"this_property": ["Our DFT code, r²SCAN single point with density of states (4 atoms, 10×10×10 k-mesh, 18×18×18 k-mesh for the density of states): 33 s on 4 vCPUs (Intel Xeon)."]}}